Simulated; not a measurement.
{"formula": "BaAg2TiS4", "space_group": "I222", "property": "surface energy and band edges", "of": {"face": "(0 1 0)", "termination": "2 S, with BaAg2Ti at 1.37 Å beneath it as cut"}, "method": {"name": "r²SCAN on a slab, with HSE06 for the band edges that are marked so", "program": "dft", "known_error": "In our tests on ten faces, ionisation energies were on average 0.4 eV off in HSE06 and 0.8 in r²SCAN, and up to 1.1 and 1.7 too low (MgO), and seven faces' affinities 0.3 and 0.4 eV off on average, and up to 0.9 and 1.2; the surface energy is untested."}, "notes": ["The cut breaks 7.5 Ag–S (2.86 Å) and 7.5 Ba–S (3.31 Å) bonds per nm², for the two new faces together.", "The slab is bare and stoichiometric. A learned potential (PET-OMat) chose its cut and starting positions, from which r²SCAN relaxed it, with its middle held. A reconstruction may have been missed.", "The remaining notes are on the crystal's structure and ground state.", "r²SCAN puts Cu's and Ag's filled d levels too high, so such a compound's gap is typically 0.6 to 1.1 eV too narrow, and can close."], "values": {"surface_energy_J_per_m2": 0.28, "ionisation_energy_eV": 5.16, "electron_affinity_eV": 4.57, "ionisation_energy_hse06_eV": 5.49, "electron_affinity_hse06_eV": 4.22, "gap_at_face_eV": 0.59, "tensile_surface_stress_averaged_over_directions_N_per_m": 0.8, "outer_atoms_move_out_from_slab_middle_A": {"S": 0.09}}, "structure": {"cell": {"a": 6.551, "b": 7.21, "c": 8.194}, "sites": [["Ag", "4i", 0, 0, 0.3199], ["Ba", "2b", 0.5, 0, 0], ["Ti", "2d", 0, 0.5, 0], ["S", "8k", 0.1892, 0.3102, 0.837]], "relaxed_in": "r²SCAN", "starting_structure": "a calculated one from the Alexandria database", "slab": {"atoms": 40, "thickness_A": 18.0, "surface_cell": {"a": 6.55, "b": 8.19, "gamma": 90.0}}}, "ground_state": {"method": "r²SCAN", "program": "dft", "energy_above_hull_meV_per_atom": 2, "magnetic_order": "none"}, "run_times": {"this_property": ["The learned potential PET-OMat, first guess at the structure, which DFT may not use (8 atoms): 10 s on 4 vCPUs (Intel Xeon).", "The learned potential PET-OMat, screening and relaxations of candidate slabs, 3 runs (at most 128 atoms): from 28 s (1 face) to 5.1 min (12 faces) on 16 vCPUs (AMD EPYC), summing to 6.8 min.", "r²SCAN relaxation in a fixed cell, 5 runs (cell with vacuum): from 35 s (24 atoms, 12 k-points, 5 steps) to 2.0 min (48 atoms, 12 k-points, 7 steps) on 16 vCPUs (Intel Xeon), summing to 5.3 min.", "r²SCAN single point, 7 runs: from 31 s (24 atoms, 6 k-points, cell with vacuum) to 79 s (24 atoms, 20 k-points, cell with vacuum) on 4 vCPUs (Intel Xeon), summing to 5.9 min.", "r²SCAN single point, 3 runs (cell with vacuum): from 41 s (40 atoms, 20 k-points) to 57 s (48 atoms, 15 k-points) on 16 vCPUs (Intel Xeon), summing to 2.4 min.", "r²SCAN single point with band energies, 2 runs (40 atoms, 20 k-points, bands at 16 k-points, cell with vacuum): 69 to 80 s each on 16 vCPUs (Intel Xeon).", "r²SCAN single point with band energies, 2 runs (8 atoms, bands at 1 k-point): 14 s (108 k-points) and 16 s (96 k-points) on 4 vCPUs (Intel Xeon).", "HSE06 single point, 3 runs: from 27 s (8 atoms, 96 k-points) to 94 s (24 atoms, 6 k-points, cell with vacuum) on 16 vCPUs (Intel Xeon), summing to 3.4 min.", "Together these used 5.9 vCPU-hours.", "These runs were for 3 cuts of its faces together."]}}